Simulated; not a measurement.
{"formula": "Sb2O5", "space_group": "Cmcm", "property": "relaxed structure and formation energy", "method": {"name": "r²SCAN", "program": "our DFT code", "known_error": "On oxides and halides in our tests, it missed measured formation enthalpies by 0.07 eV per atom and volumes by 1% on average. Its competing phases and elements may have used any of our builds. Put on one zero, their energies agreed within 0.13 meV per atom in nine of ten, but about one magnetic run in fifty ended in another state."}, "notes": ["A learned potential took the relaxation's first steps, and DFT finished it. No distortion of lower symmetry was looked for, except any that an order of spins or orbitals brings, so the crystal may be unstable against one.", "The values with spin–orbit coupling rest on a further run, with no atom moved. All the others leave it out. In our tests on six compounds, our DFT code and VASP differed by 0.01 eV per atom on average in the coupling's effect on the formation energy.", "The hull is built from a list of measured and predicted phases of these elements, in the same method. Most of those were relaxed by a learned potential and then loosely by DFT, which in a few left the potential's cell as it was.", "A label such as O1 counts that element's sites, in the structure's order.", "The formation energy is relative to rhombohedral Sb and O₂ molecules.", "The relaxed crystal is itself among the listed phases, one from the Materials Project.", "The gap in r²SCAN is typically 20 to 30% too narrow, by our tests."], "values": {"formation_energy_eV_per_atom": -1.327, "energy_above_hull_meV_per_atom": 88, "cohesive_energy_eV_per_atom": 4.08, "band_gap_eV": 1.13, "gap_is_direct": false, "least_direct_gap_eV": 1.19, "density_g_per_cm3": 5.59, "volume_Å3_per_atom": 13.72, "magnetic_order": "none", "formation_energy_with_spin_orbit_eV_per_atom": -1.315, "band_gap_with_spin_orbit_eV": 1.14, "least_direct_gap_with_spin_orbit_eV": 1.2, "dimensions_of_bonding": 3, "is_polar": false, "nearest_neighbours_Å": {"Sb–O": 1.93}, "neighbours": {"Sb": "6 O at 1.93 to 2.08 Å [SbO₆ octahedron, angles 74 to 105°]", "O1": "2 Sb at 1.93 Å (136° apart)", "O2": "2 Sb at 1.94 and 1.97 Å (100° apart)", "O3": "3 Sb (2 at 2.05 and 1 at 2.08 Å)"}, "shortest_distances_of_other_pairs_Å": {"Sb–Sb": 2.99}, "lowest_mixture_of_other_formulas": [{"formula": "SbO2", "space_group": "C2/c", "share_of_atoms": 0.857, "formation_energy_eV_per_atom": -1.499, "structure_is_from": "the Materials Project"}, {"formula": "O2", "space_group": "C2/m", "share_of_atoms": 0.143, "formation_energy_eV_per_atom": -0.028, "structure_is_from": "the Materials Project"}], "energy_above_that_mixture_meV_per_atom": -38}, "measured": ["Measured on Sb2O5 (phase not stated): band gap 3.0 eV (anodic passive film on the metal).", "Measured on Sb2O5 (cubic): cohesive energy 4.0952 eV per atom (0 K).", "Measured on Sb2O5 (C2/c): cohesive energy 4.2 eV per atom.", "Measured on Sb2O5 (C2/c): density 6.7 g/cm³.", "Measured on Sb2O5 (cubic): formation enthalpy -1.452 eV/atom (298 K).", "Measured on Sb2O5 (C2/c): formation enthalpy -971.9 kJ/mol (298 K).", "Measured on Sb2O5 (cubic): formation enthalpy -234.4 kcal/mol (298 K).", "Measured on Sb2O5 (C2/c): volume 11.37 Å³/atom (diffraction)."], "structure": {"cell": {"a": 3.934, "b": 10.079, "c": 9.686}, "sites": [["Sb", "8f", 0, 0.1349, 0.0648], ["O", "4c", 0, 0.2064, 0.25], ["O", "8f", 0, 0.0501, 0.6189], ["O", "8f", 0, 0.3164, 0.5367]], "relaxed_in": "r²SCAN", "before_relaxation": {"source": "a calculated one from the Materials Project", "space_group": "Cmcm", "cell": {"a": 3.93, "b": 10.066, "c": 9.681}, "sites": [["Sb", "8f", 0, 0.135, 0.0646], ["O", "4c", 0, 0.2072, 0.25], ["O", "8f", 0, 0.0504, 0.6193], ["O", "8f", 0, 0.3164, 0.5366]]}}, "notes_on_the_results": {"notes": ["Through its 6 O, Sb shares edges with 3 Sb, and corners with 3 Sb (Sb–O–Sb 136 to 148°).", "The crystal lies 88 meV per atom above another structure of this formula, a measured one (COD 9011205) in space group C2/c. That structure has a formation energy of −1.415 eV per atom and 11.5 Å³ per atom, and is listed with 14 atoms in its primitive cell. On its own mesh of k-points, that structure's gap is 1.4 eV in r²SCAN.", "No moments survive from a start with parallel spins.", "The band gap is indirect, from a point near k = (0.41, 0.99, 0) to Γ. The least direct gap lies at Γ. Here k is in the reciprocal axes of the conventional cell."]}, "run_times": {"relaxation_and_ground_state": ["The learned potential PET-MAD, first guess at the structure, which DFT may not use (14 atoms): 15 s on 4 vCPUs (AMD EPYC).", "Our DFT code, r²SCAN single point, 3 runs (14 atoms): from 6 s (30 k-points) to 22 s (192 k-points) on 4 vCPUs (AMD EPYC), summing to 42 s.", "Our DFT code, r²SCAN relaxation (14 atoms, 48 k-points, 6 steps): 17 s on 4 vCPUs (AMD EPYC).", "Our DFT code, r²SCAN single point with band energies (14 atoms, 48 k-points, bands at 83 k-points): 8 s on 16 vCPUs (AMD EPYC).", "Our DFT code, r²SCAN single point with band energies (14 atoms, 48 k-points, bands at 14 k-points): 9 s on 4 vCPUs (AMD EPYC).", "Our DFT code, r²SCAN+SOC single point with band energies (14 atoms, 30 k-points, bands at 13 k-points): 11 s on 16 vCPUs (AMD EPYC).", "Together these used 11 vCPU-minutes."]}}